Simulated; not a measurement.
{"formula": "CoPt3", "space_group": "I4/mmm", "property": "magnetic moments under pressure", "method": {"name": "r²SCAN, from cells of slightly less and more volume with the shape and atoms relaxed, at 0 K", "program": "dft", "known_error": "In our tests of r²SCAN on three strongly magnetic metals, the net moment's fall with pressure was within 12% of the measured one in two of them, but three times too small in YFe₂, and in 29 crystals whose d ln m/d ln V was 1 or more, another meta-GGA found no magnetic order in half, and typically differed by a factor of two in the rest."}, "notes": ["The values leave out spin–orbit coupling.", "The remaining notes are on the crystal's structure and ground state.", "r²SCAN puts the magnetic metals Cr, Fe and Co too low in energy beside many of their compounds, so one that has been made can seem unstable, most of all where that element is among its competing phases.", "r²SCAN can give a metal moments that are too large, or that the real one lacks, and can choose the wrong order."], "values": {"log_moment_slope_with_log_volume": 0.6, "hydrostatic_bulk_modulus_GPa": 243}, "structure": {"cell": {"a": 3.865, "c": 7.744}, "sites": [["Co", "2a", 0, 0, 0], ["Pt", "2b", 0, 0, 0.5], ["Pt", "4d", 0, 0.5, 0.25]], "relaxed_in": "r²SCAN", "starting_structure": "a calculated one from the Open Quantum Materials Database"}, "ground_state": {"method": "r²SCAN", "program": "dft", "energy_above_hull_meV_per_atom": 45, "magnetic_order": "ferromagnetic"}, "notes_on_the_results": {"notes": ["With 2% less and more volume (steps of 0.02 in ln V), and the shape and atoms relaxed, in the same magnetic order, the pressure changes by +5.13 and −4.61 GPa, which is a bulk modulus of 243 GPa. Each 1% of volume changes a by 0.34% and c by 0.32%.", "The integral of the spin density's size, which is 0.87 μB per atom, changes by −1.25% when squeezed and by +1.16% when stretched, so d ln m/d ln V is 0.60. The net moment changes by −0.037 and +0.035 μB per formula unit.", "The remaining notes are on the crystal's structure and ground state.", "The crystal lies 45 meV per atom above another structure of this formula, a measured one (COD 1524398) in space group Pm-3m."]}, "run_times": {"this_property": ["r²SCAN relaxation in a fixed cell, 5 runs (4 atoms, 3,456 k-points, spin-polarised, 1 step): 9 to 21 s each on 16 vCPUs, summing to 81 s."]}}